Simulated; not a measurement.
{"formula": "FeOCl", "space_group": "Pmmn", "property": "the gap and the moments in a hybrid functional", "method": {"name": "a hybrid functional, starting from the crystal as relaxed in r²SCAN+U+rVV10 (U = 2.5 eV on Fe)", "program": "dft", "settings": {"hybrid": "r2SCAN0"}, "run_in": "r²SCAN0", "as_run": ["The DFT code calculated the crystal as relaxed in r²SCAN+U+rVV10, with no atom moved and in its magnetic order, in r²SCAN0, which has 25% exact exchange at every range, with the rest of exchange and correlation from r²SCAN."], "in_general": "Bands and any moments are made self-consistent in the hybrid from the ground state's magnetic order, with atoms held and without spin–orbit coupling. The less a crystal screens, the more exact exchange it needs. In our tests against 125 nonmagnetic solids' measured gaps, HSE06 was mostly nearer where PBE0 gave under 5 eV, which averaged 0.5 too wide. PBE0 was nearer above. Beyond 6.5 eV both fell short. The DFT code gives the levels and the moments, and our own scripts find the band edges among them."}, "values": {"band_gap_by_r²SCAN0_in_eV": 4.32}, "structure": {"origin_choice": 2, "cell": {"a": 3.297, "b": 3.779, "c": 7.9}, "sites": [["Fe", "2a", 0.25, 0.25, 0.1155], ["O", "2b", 0.25, 0.75, 0.048], ["Cl", "2b", 0.25, 0.75, 0.668]], "relaxed_in": "r²SCAN+U+rVV10 (U = 2.5 eV on Fe)", "starting_structure": "a measured one from the Crystallography Open Database"}, "notes_on_the_results": {"notes": ["The DFT code calculated the crystal as relaxed in r²SCAN+U+rVV10, with no atom moved and in its magnetic order, in r²SCAN0, which has 25% exact exchange at every range, with the rest of exchange and correlation from r²SCAN.", "Band gap (r²SCAN0): 4.32 eV, indirect. The least direct gap is 4.33 eV. That is in the zone of the magnetic cell, which is twice as large as the crystal's primitive cell and folds its bands. r²SCAN+U+rVV10's own gap is 2.14 eV, and its least direct gap is 2.16 eV.", "Moments in r²SCAN0: Fe 4.03 (3.89 before), O 0.18 (0.18 before), Cl 0.17 (0.18 before) μB, with a net moment of 0.00 μB per formula unit."]}, "run_times": {"this_calculation": ["r²SCAN0 single point with band energies (12 atoms, 32 k-points, bands at 3 k-points, spin-polarised): 1.7 min on 16 vCPUs (Intel Xeon)."]}}